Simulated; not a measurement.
{"material": "amorphous SiO₂/largely crystalline HfO₂ with an oxide layer of 75% Li and 25% Ga", "family": "dipole layers between amorphous silica and largely crystalline hafnia", "design": {"dopant": "Li", "codopant": "Ga", "share": 25}, "added_cations_1e14_per_cm2": {"Ga": 1.81, "Li": 5.44}, "method": "Learned potentials made this structure. NEP89 quenched the two films, and PET-MAD relaxed them, and then, with every mass set to 25 u, melted the middle of the stack at 5000 K, held it at 3200 K for 4.5 ps, cooled it to 1400 K in 9 ps and then to 100 K, and relaxed it. r²SCAN at 500 eV (PAW, Γ point, dipole correction) then relaxed it for up to 12 steps, towards 0.12 eV/Å. Atoms tagged 0 stayed where the potentials put them, and those tagged 2 moved as one body. The undoped stacks' and crystalline oxides' values were calculated beforehand in the DFT code, with the same PAW files. A threshold shift is the vacuum step of a blank, which is the same stack with a layer of HfO₂, less this stack's.", "check_against_measurements": "This method missed its check: for six elements, differences between mean shifts were 0.32 V off, where 0.25 was allowed and predicting no change gives 0.44. That supports a large change's direction, and not its size. The other quantities are unchecked. No measured shift was compared for Ga. No measured shift was compared for Li.", "limits": "There is no silicon channel, gate metal or fixed charge, and the layer was put at the interface by hand. The potentials have no explicit long-range electrostatics. PET-MAD's energies favour large dipoles more than r²SCAN's do, so it probably exaggerates differences between layers. The slab's free faces can set its gap. The melt's height is fixed by an assumed volume for each oxide, which the added thickness mostly repeats.", "note": "This is one small glass. Its step scatters from glass to glass by 0.6 to 1.2 V, depending on the layer, so only the mean of many is a prediction. A state's shares are as the DFT code divides it among the atoms, and another division would give other shares.", "zero_of_the_shifts": "The blank only adds HfO₂ to HfO₂, which should shift nothing, yet its vacuum step lies 0.26 ± 0.05 V from that of the stack with no layer, for an unknown cause. So the zero of these shifts is unsure by about that much, and those from the blank were mostly more negative than the measured ones.", "threshold_shift_of_all_cells_V": {"mean": -0.715, "standard_error": 0.075, "cells": 126, "mean_from_the_stack_with_no_layer": -0.449}, "r2SCAN": {"vacuum_step_hafnia_less_silica_eV": -0.501, "slab_gap_eV": 4.458, "highest_filled_state_shares": {"Si": 0.0, "O": 0.95, "Hf": 0.05, "Li": 0.0, "Ga": 0.0}, "lowest_empty_state_shares": {"Si": 0.09, "O": 0.59, "Hf": 0.19, "Li": 0.04, "Ga": 0.09}, "threshold_shift_V": -1.351, "largest_force_left_eV_per_angstrom": 0.195, "dopants": {"Ga": {"effective_coordination_number": 3.92, "oxygen_bond_angstrom": 1.852, "share_of_its_oxygens_on_Si": 0.62, "share_of_its_oxygens_on_Hf": 0.5}, "Li": {"effective_coordination_number": 2.76, "oxygen_bond_angstrom": 1.958, "share_of_its_oxygens_on_Si": 0.59, "share_of_its_oxygens_on_Hf": 0.71}}, "Si_O_Si_bridges": 38, "oxygens_on_one_Si": 20, "O_O_bonds": 0}, "structure_from_the_learned_potentials": {"cell_angstrom": [10.5, 10.5, 28.0], "elements": "Si Si Si O O O O O Si O O O O O O O O O Si O Si O O O Si O O O O O Si O Si O O Si Si O Si Si Si O O O Si O O O Si O O Si O Si Si O O O O O O O O Si O O O Si Si O Si Si Hf O O Hf Hf O Hf O O O O O O Hf O Hf O Hf Hf O O Hf Hf O O O O Hf O O Hf O O O O Hf Hf Hf O Hf O O O O O Hf O O O O O Hf O Hf Hf O Hf O O O Hf O Hf O O O O O Hf O O O O O O Li Li O Li O Li Li Ga Li O Ga", "tags": "10100011001001011011010010101011010110001111011001101101000110010101100012212221222112122222121212221112112111221111212111212122111122222121112111111111111111", "positions_angstrom": [[6.606, 9.019, 10.349], [5.356, 6.507, 6.054], [5.733, 1.255, 9.259], [4.18, 5.397, 5.893], [1.628, 4.806, 5.822], [1.114, 8.47, 7.988], [0.695, 6.542, 12.867], [1.778, 2.125, 16.683], [8.049, 5.33, 6.266], [6.78, 2.412, 8.719], [6.461, 0.874, 13.621], [6.089, 2.103, 6.202], [2.906, 4.525, 8.117], [3.864, 3.489, 14.917], [0.042, 10.028, 6.19], [9.948, 1.674, 15.971], [8.328, 6.899, 12.536], [6.75, 5.894, 5.461], [2.935, 5.591, 9.426], [0.576, 4.097, 15.273], [1.043, 8.726, 6.396], [5.216, 8.242, 10.033], [2.514, 9.02, 5.837], [9.442, 9.755, 8.522], [9.612, 2.374, 12.056], [4.476, 9.098, 7.74], [4.392, 10.147, 12.499], [7.927, 3.803, 6.774], [5.061, 1.558, 10.727], [8.487, 1.21, 6.971], [7.871, 6.428, 11.049], [0.106, 1.36, 11.131], [0.017, 8.71, 9.146], [1.533, 5.369, 10.153], [3.513, 2.834, 6.18], [3.854, 0.952, 11.7], [5.897, 9.947, 13.122], [0.571, 7.324, 5.736], [4.574, 1.642, 6.553], [4.758, 7.742, 8.574], [3.631, 3.522, 13.34], [8.219, 2.276, 11.31], [6.573, 10.357, 9.382], [3.346, 2.016, 12.778], [0.358, 5.767, 6.175], [10.297, 3.8, 12.133], [0.67, 9.326, 10.492], [5.62, 6.753, 7.637], [9.351, 6.058, 8.7], [6.493, 5.627, 11.264], [8.685, 5.386, 10.044], [4.083, 9.208, 6.159], [4.055, 5.441, 10.631], [5.047, 5.469, 11.942], [9.804, 0.37, 7.393], [9.942, 7.313, 9.516], [4.896, 7.964, 5.435], [0.142, 5.61, 7.795], [4.504, 1.344, 8.158], [7.651, 7.817, 10.166], [2.475, 4.549, 12.985], [0.369, 1.413, 8.098], [4.37, 0.25, 5.736], [0.387, 2.982, 16.407], [9.456, 5.36, 5.439], [2.592, 0.59, 10.736], [3.315, 7.041, 8.741], [1.117, 0.121, 11.325], [7.101, 3.591, 17.019], [8.207, 6.273, 7.586], [3.06, 4.377, 6.494], [7.349, 2.369, 7.183], [8.249, 7.819, 14.291], [9.896, 5.197, 22.509], [6.399, 8.004, 22.564], [8.134, 0.331, 18.188], [1.15, 9.155, 22.133], [9.898, 10.447, 22.51], [8.147, 3.904, 22.138], [1.353, 6.368, 16.812], [1.148, 7.685, 20.743], [1.146, 5.161, 20.551], [2.897, 5.197, 22.504], [5.031, 3.928, 12.547], [6.373, 0.649, 18.998], [2.898, 1.321, 21.034], [8.002, 4.895, 17.315], [8.15, 9.154, 22.138], [6.395, 2.754, 22.565], [6.397, 1.318, 21.04], [1.147, 3.905, 22.133], [8.145, 2.434, 20.751], [6.352, 6.616, 18.755], [2.899, 6.571, 21.035], [8.039, 6.871, 17.653], [4.656, 10.41, 20.552], [1.359, 8.942, 18.234], [2.899, 8.007, 22.56], [4.653, 5.161, 20.553], [4.648, 3.905, 22.135], [4.253, 6.577, 16.363], [2.892, 6.611, 18.909], [2.461, 8.107, 16.739], [8.148, 7.684, 20.749], [7.156, 3.154, 15.446], [9.559, 1.626, 13.53], [8.147, 5.158, 20.554], [0.813, 6.078, 14.804], [7.894, 1.436, 14.908], [0.287, 0.177, 14.582], [4.65, 7.685, 20.746], [9.896, 1.319, 21.037], [7.528, 0.211, 16.313], [2.919, 1.073, 18.882], [4.137, 8.96, 17.404], [9.584, 6.881, 15.366], [8.147, 10.409, 20.555], [3.72, 2.874, 16.74], [6.397, 5.195, 22.512], [9.983, 0.947, 18.825], [2.113, 7.699, 14.804], [9.207, 9.58, 14.406], [1.146, 10.41, 20.551], [1.227, 0.371, 18.056], [9.901, 8.007, 22.561], [4.603, 0.044, 18.374], [4.652, 9.155, 22.135], [1.146, 2.434, 20.743], [1.18, 5.3, 18.443], [4.7, 1.235, 16.823], [7.809, 2.46, 17.905], [9.885, 6.442, 18.828], [6.399, 6.568, 21.038], [4.648, 2.436, 20.745], [9.897, 6.57, 21.036], [6.398, 10.445, 22.513], [2.899, 10.448, 22.503], [3.001, 4.262, 18.041], [2.896, 2.757, 22.559], [5.513, 3.973, 17.406], [4.564, 5.717, 18.196], [0.078, 3.712, 17.839], [9.898, 2.756, 22.562], [8.567, 8.805, 17.973], [1.274, 10.19, 12.882], [7.016, 7.026, 15.74], [1.434, 10.061, 16.067], [10.255, 8.33, 18.782], [6.521, 2.632, 11.928], [6.072, 8.728, 14.18], [9.188, 1.575, 9.733], [4.841, 6.455, 13.214], [1.82, 8.101, 13.018], [8.75, 3.879, 18.889], [5.29, 7.075, 14.918], [1.935, 1.849, 8.75], [6.82, 9.525, 11.851], [1.067, 5.058, 11.876]]}, "structure_after_r2SCAN": {"cell_angstrom": [10.5, 10.5, 28.0], "elements": "Si Si Si O O O O O Si O O O O O O O O O Si O Si O O O Si O O O O O Si O Si O O Si Si O Si Si Si O O O Si O O O Si O O Si O Si Si O O O O O O O O Si O O O Si Si O Si Si Hf O O Hf Hf O Hf O O O O O O Hf O Hf O Hf Hf O O Hf Hf O O O O Hf O O Hf O O O O Hf Hf Hf O Hf O O O O O Hf O O O O O Hf O Hf Hf O Hf O O O Hf O Hf O O O O O Hf O O O O O O Li Li O Li O Li Li Ga Li O Ga", "tags": "10100011001001011011010010101011010110001111011001101101000110010101100012212221222112122222121212221112112111221111212111212122111122222121112111111111111111", "positions_angstrom": [[6.614, 8.99, 10.296], [5.356, 6.507, 6.054], [5.764, 1.237, 9.242], [4.18, 5.397, 5.893], [1.628, 4.806, 5.822], [1.114, 8.47, 7.988], [0.504, 6.523, 12.776], [1.981, 1.917, 16.489], [8.049, 5.33, 6.266], [6.78, 2.412, 8.719], [6.651, 0.888, 13.565], [6.089, 2.103, 6.202], [2.906, 4.525, 8.117], [3.82, 3.364, 14.797], [0.042, 10.028, 6.19], [10.162, 1.484, 15.776], [8.26, 6.68, 12.427], [6.75, 5.894, 5.461], [2.905, 5.594, 9.399], [0.731, 3.898, 15.122], [1.043, 8.726, 6.396], [5.193, 8.237, 10.04], [2.514, 9.02, 5.837], [9.442, 9.755, 8.522], [9.686, 2.269, 11.99], [4.476, 9.098, 7.74], [4.493, 10.279, 12.545], [7.927, 3.803, 6.774], [5.137, 1.574, 10.71], [8.487, 1.21, 6.971], [7.808, 6.306, 10.939], [0.281, 1.365, 11.062], [0.017, 8.71, 9.146], [1.485, 5.41, 10.105], [3.513, 2.834, 6.18], [3.904, 0.981, 11.642], [6.029, 9.984, 13.084], [0.571, 7.324, 5.736], [4.574, 1.642, 6.553], [4.758, 7.742, 8.574], [3.55, 3.547, 13.242], [8.353, 2.234, 11.146], [6.551, 10.309, 9.295], [3.19, 2.112, 12.536], [0.358, 5.767, 6.175], [10.352, 3.704, 12.153], [0.723, 9.302, 10.465], [5.62, 6.753, 7.637], [9.351, 6.058, 8.7], [6.456, 5.454, 11.032], [8.731, 5.303, 9.992], [4.083, 9.208, 6.159], [3.995, 5.399, 10.591], [5.061, 5.426, 11.829], [9.804, 0.37, 7.393], [9.917, 7.322, 9.518], [4.896, 7.964, 5.435], [0.142, 5.61, 7.795], [4.504, 1.344, 8.158], [7.593, 7.725, 10.1], [2.407, 4.668, 13.016], [0.369, 1.413, 8.098], [4.37, 0.25, 5.736], [0.592, 2.768, 16.232], [9.456, 5.36, 5.439], [2.732, 0.507, 10.585], [3.315, 7.041, 8.741], [1.261, 0.104, 11.23], [7.248, 3.531, 16.55], [8.207, 6.273, 7.586], [3.06, 4.377, 6.494], [7.349, 2.369, 7.183], [8.512, 7.581, 14.148], [10.2, 5.017, 22.164], [6.703, 7.824, 22.219], [8.448, 0.03, 17.838], [1.453, 8.975, 21.788], [10.202, 10.267, 22.165], [8.45, 3.725, 21.793], [1.628, 6.17, 16.54], [1.452, 7.506, 20.398], [1.45, 4.981, 20.206], [3.2, 5.018, 22.16], [4.959, 3.929, 12.492], [6.713, 0.511, 18.632], [3.202, 1.142, 20.69], [8.229, 4.658, 17.12], [8.453, 8.974, 21.793], [6.698, 2.575, 22.22], [6.7, 1.138, 20.695], [1.451, 3.726, 21.788], [8.449, 2.254, 20.406], [6.627, 6.446, 18.436], [3.202, 6.392, 20.69], [8.363, 6.648, 17.331], [4.96, 10.231, 20.207], [1.672, 8.729, 17.976], [3.202, 7.828, 22.215], [4.957, 4.982, 20.208], [4.952, 3.725, 21.79], [4.455, 6.424, 16.106], [3.17, 6.459, 18.584], [2.733, 7.915, 16.447], [8.452, 7.504, 20.404], [7.265, 3.302, 14.95], [9.589, 1.438, 13.406], [8.45, 4.978, 20.21], [1.026, 5.864, 14.608], [8.06, 1.451, 14.918], [0.456, 0.023, 14.427], [4.954, 7.506, 20.402], [10.199, 1.139, 20.692], [7.928, -0.198, 15.947], [3.273, 0.928, 18.52], [4.422, 8.848, 16.986], [9.721, 6.586, 15.344], [8.45, 10.229, 20.21], [3.913, 2.645, 16.579], [6.701, 5.016, 22.167], [10.24, 0.773, 18.488], [2.27, 7.522, 14.534], [9.665, 9.17, 14.084], [1.45, 10.231, 20.206], [1.525, 0.152, 17.834], [10.204, 7.827, 22.216], [4.941, -0.122, 18.004], [4.955, 8.975, 21.79], [1.449, 2.254, 20.399], [1.447, 5.078, 18.148], [5.068, 1.103, 16.493], [7.955, 2.155, 17.061], [10.187, 6.238, 18.507], [6.703, 6.389, 20.694], [4.952, 2.256, 20.4], [10.2, 6.39, 20.692], [6.702, 10.265, 22.169], [3.203, 10.268, 22.158], [3.255, 4.061, 17.857], [3.199, 2.578, 22.214], [5.716, 3.82, 17.096], [4.842, 5.557, 17.915], [0.281, 3.482, 17.666], [10.202, 2.577, 22.217], [8.892, 8.572, 17.731], [1.51, 10.174, 12.76], [7.192, 6.901, 15.556], [1.66, 9.888, 15.851], [10.58, 8.072, 18.421], [6.706, 2.5, 11.995], [6.205, 8.721, 14.076], [9.565, 1.888, 9.571], [4.974, 6.49, 13.028], [1.691, 8.045, 12.848], [8.973, 3.567, 18.517], [5.487, 7.073, 14.717], [2.07, 1.568, 8.694], [6.874, 9.557, 11.756], [0.966, 5.057, 11.786]]}, "run_times": ["melt and quench of 2 cells with the learned potential PET-MAD, 64 runs (158 atoms): 2,067 to 6,569 s each on 4 vCPUs (AMD EPYC, Intel Xeon).", "r²SCAN relaxation, 126 runs (158 atoms): 96 to 869 s each on 16 vCPUs (AMD EPYC, Intel Xeon).", "HSE06 single point, 4 runs (158 atoms): 362 to 880 s each on 16 vCPUs (AMD EPYC, Intel Xeon)."]}